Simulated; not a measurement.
{"formula": "Bi2Te3", "space_group": "C2/m", "property": "point defect", "of": {"defect": "Mg on Bi's site", "site": ["Bi", "4i", 0.2319, 0, 0.6937]}, "method": {"name": "r²SCAN+rVV10 supercell at one k-point, searched from several starting structures in PBEsol, corrected for its size, and set against HSE06's band edges", "program": "VASP 6.6.1, with our DFT code for the band edges and the permittivity, and pydefect 0.10.1 for the correction", "known_error": "Twenty-four acceptors' levels were 0.26 eV from measured ones on average, and mostly too deep; formation energies were 0.5 eV off for Schottky and Frenkel pairs, nearly all in halides, and a like calculation of neutral oxygen vacancies was 0.8 eV off."}, "notes": ["Charges from +1 to −1 were calculated, in a supercell of 50 atoms whose images lie 10.2 Å apart. There, at one mean-value k-point, away from Γ, VASP relaxed eight defect structures with PBEsol, and then, with r²SCAN+rVV10, the best at each charge that the defect held. A relaxation stops, often at its first step in the second functional, once it is predicted to gain under 4 meV more in the first or 8 meV in the second, and that gain is counted. One that runs out of steps may have up to 50 meV left. The size correction (after Kumagai and Oba) uses a static permittivity of 20 to 104 by axis, from our DFT code's perturbation theory with r²SCAN. That functional gives this crystal a direct gap of only 0.52 eV, so the permittivity is a rough one, from a coarse k-mesh that avoids the points of high symmetry. Of two sites it is on the one that is lowest at a charge of −1, by 0.07 eV in PBEsol. Its other charges were started only there, and on another site its levels may differ.", "The remaining notes are on the crystal's structure and ground state.", "Without spin–orbit coupling, the gap in r²SCAN+rVV10 of a compound of Pb, Bi or Po can be far wider than the real one, as it is in PbTe and Bi₂Te₃.", "With spin–orbit coupling a gap in r²SCAN+rVV10 is usually too narrow, so it needn't be nearer the real one than the gap without."], "caution": "Some of these results are doubtful; see the notes after them.", "structure": {"cell": {"a": 15.743, "b": 4.322, "c": 10.221, "beta": 94.42}, "sites": [["Bi", "4i", 0.0225, 0, 0.2891], ["Bi", "4i", 0.2319, 0, 0.6937], ["Te", "4i", 0.1737, 0, 0.1364], ["Te", "4i", 0.3641, 0, 0.5049], ["Te", "4i", 0.4288, 0, 0.1387]], "relaxed_in": "r²SCAN+rVV10", "starting_structure": "a calculated one from the Materials Cloud three-dimensional crystals database, as copied in the data set Massive Atomic Diversity"}, "values": {"host_band_gap_eV": 0.54, "stable_charges": [1, -1], "transition_levels": [{"charges": "+1/-1", "above_valence_band_eV": 0.42, "below_conduction_band_eV": 0.12}], "formation_energy_with_fermi_level_at_valence_band_top_eV": {"+1": 0.38, "-1": 1.21}, "formation_energy_with_fermi_level_in_mid_gap_eV": 0.64, "growth_for_these_energies": {"favours_the_defect": "most", "chemical_potentials_from_elements_at_0_K_eV": {"Mg": -2.6, "Bi": -0.49}, "in_equilibrium_with": ["the phases into which the crystal would decompose, in its place", "solid BiTe₂ (structure by analogy)", "solid Bi₄MgTe₇ from Alexandria"]}}, "ground_state": {"method": "r²SCAN+rVV10", "program": "our DFT code", "energy_above_hull_meV_per_atom": 66, "magnetic_order": "none"}, "notes_on_the_results": {"notes": ["Aligned by the mean electrostatic potential, HSE06's valence-band top lies 0.17 eV below r²SCAN+rVV10's, and its conduction-band bottom 0.04 eV above r²SCAN+rVV10's, whose gap is 0.33 eV with the supercell's settings. Spin–orbit coupling is left out, and may narrow that gap by up to about 1 eV. Unless it is said below, a deep level stays put while those edges move, so its depth changes by that edge's shift.", "The level (+1/−1) takes more than one electron at once (negative U), and there the charge 0 lies 0.12 eV higher by a hydrogen-like estimate.", "At a charge of −1, it has 5 Te at 2.80 to 3.01 Å, where Bi had 5 Te at 2.95 to 3.26 Å, and lies 0.4 Å off the site. At a charge of +1, it has 5 Te at 2.90 to 2.98 Å, where Bi had 5 Te at 2.95 to 3.26 Å, and lies 0.7 Å off the site.", "These energies put the crystal 5 meV per atom above its competing phases of other formulas, which is within the functional's error, so it is taken as level with them, which narrows the chemical potentials' range or fixes them.", "Places off the site weren't searched at a charge of −1, and so small an ion may lie lower at one. Only the nearest neighbours are listed, so longer bonds may be left out.", "The remaining notes are on the crystal's structure and ground state.", "The crystal lies 66 meV per atom above another structure of this formula, a measured one (COD 9012064) in space group R-3m."]}, "run_times": {"this_property": ["Our DFT code, r²SCAN single point, 2 runs (10 atoms): 9 s (36 k-points) and 16 s (120 k-points) on 4 vCPUs (AMD EPYC).", "Our DFT code, r²SCAN single point with band energies, 3 runs (10 atoms, 81 k-points): from 9 s (bands at 47 k-points) to 14 s (bands at 132 k-points) on 16 vCPUs, summing to 35 s.", "Our DFT code, r²SCAN single point with band energies, 2 runs (10 atoms): 14 s (60 k-points, bands at 4 k-points) and 16 s (81 k-points, bands at 20 k-points) on 4 vCPUs (AMD EPYC).", "Our DFT code, HSE06 single point with band energies (10 atoms, 60 k-points, bands at 8 k-points): 5.0 min on 16 vCPUs (Intel Xeon).", "Our DFT code, r²SCAN DFPT permittivity and Born charges with their ground state (10 atoms, 30 k-points): 2.4 min on 16 vCPUs (AMD EPYC).", "Our DFT code, r²SCAN DFPT Γ-point phonons with their ground state (10 atoms, 30 k-points): 7.5 min on 16 vCPUs (AMD EPYC).", "pydefect, finite-size charge corrections, 7 runs: 2 to 3 s each on 4 vCPUs (AMD EPYC), summing to 18 s.", "Its runs, timed or not, include those on the perfect crystal, and any on an element, but not those behind its hull of competing phases."]}}